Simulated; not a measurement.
{"formula": "Mg2C3", "space_group": "C2/m", "property": "self-trapping of a carrier as a small polaron", "of": {"carrier": "hole"}, "method": {"name": "r²SCAN supercell at one k-point, searched from several distortions in PBEsol, with the carrier's self-interaction avoided by taking its energy from an orbital of the distorted, neutral cell and its forces from a run with a twentieth of it, and corrected for the cell's size", "program": "VASP 6.6.1, with our DFT code for the permittivities, and pydefect 0.10.1 for the correction", "known_error": "In 34 cases in oxides and halides, of which only three were free holes, it agreed with measurement on whether a carrier traps itself."}, "notes": ["A starting distortion around a single atom was calculated for C, and for no other element.", "The remaining notes are on the crystal's structure and ground state.", "The gap in r²SCAN is typically 20 to 30% too narrow, by our tests."], "caution": "Some of these results are doubtful; see the notes after them.", "structure": {"cell": {"a": 4.773, "b": 4.678, "c": 5.012, "beta": 104.31}, "sites": [["Mg", "4i", 0.3083, 0, 0.6984], ["C", "2a", 0, 0, 0], ["C", "4i", 0.1957, 0, 0.2386]], "relaxed_in": "r²SCAN", "starting_structure": "a calculated one from the Materials Cloud three-dimensional crystals database, as copied in the data set Massive Atomic Diversity"}, "values": {"trapping_energy_eV": 0.0}, "ground_state": {"method": "r²SCAN", "program": "our DFT code", "energy_above_hull_meV_per_atom": 112, "magnetic_order": "none"}, "notes_on_the_results": {"notes": ["The supercell has 80 atoms, and its images lie 9.6 Å apart. In that cell, at one mean-value k-point, away from Γ, VASP relaxed three starting distortions with PBEsol, and then with r²SCAN the lowest that stayed localised and the likeliest that didn't. In r²SCAN, at that k-point, the undistorted cell's highest filled orbital is 94% on C and 6% on Mg, counting only what lies within spheres about the atoms.", "No self-trapped hole was found. Held on and around one C (one with 1 C and 5 Mg neighbours), it costs 0.08 eV more than a free hole at the valence-band top, and is on the verge of spreading out. So the trapping energy is given as 0, though that cost is within this method's error. A large polaron, wider than the cell, isn't ruled out.", "The remaining notes are on the crystal's structure and ground state.", "Another structure of this formula, one from the Materials Project in space group Pnnm, lies 53 meV per atom below the crystal."]}, "run_times": {"this_property": ["Our DFT code, r²SCAN single point (5 atoms, 192 k-points): 5 s on 4 vCPUs (AMD EPYC).", "Our DFT code, r²SCAN DFPT Γ-point phonons, permittivity and Born charges with their ground state (5 atoms, 288 k-points, further k-points of its own for the field's response): 14 s on 16 vCPUs (AMD EPYC).", "pydefect, finite-size charge corrections, 5 runs: 4 to 6 s each on 4 vCPUs (AMD EPYC), summing to 23 s."]}}